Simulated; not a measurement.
{"material": "Y₂C on AlN(000-1)", "family": "contacts to nitride semiconductors", "design": {"semiconductor": "AlN", "face": "(000-1)", "contact": "Y2C"}, "name": "Y₂C on AlN(000-1)", "semiconductor": "AlN", "semiconductor_face": "(000-1)", "contact": "Y2C", "contact_structure": "relaxed from COD 1531888", "contact_space_group": "R-3m", "spin": "none, so any magnetic order is left out", "terminating_element": null, "segregated_element": null, "method": "Periodic cells of alternating semiconductor and contact, each with two interfaces and its own orientation of the contact, which takes the strain. The learned potential PET-MAD chose each cell's endings and arrangement. Our DFT code then relaxed all but the semiconductor's middle in r²SCAN (PAW, 480 eV). A barrier joins r²SCAN's Fermi level to the bulk's HSE06 band edges through the electrostatic potential in that middle, with spin–orbit coupling in the valence edge. It is the named face's, and the interface energy is the mean of that face's and the opposite one's. The interface energy is against the bulk semiconductor and the strained contact, whose strain energy is the learned potential's, at the chemical potentials given, and against the pure element for any added atoms. A relaxation has settled once its forces are under 0.12 eV/Å and the next step promises under 0.03 eV, or once they are under 0.35 eV/Å and two steps have gained under 0.03 eV.", "check_against_measurements": {"summary": "This method failed its comparison with measurements on such contacts. Against published electron barriers of 13 contacts on GaN and AlN, it was 1.16 eV off (root mean square), though studies of n-type and p-type layers differ by more than that among themselves. Within one study, the difference between two contacts was 1.00 eV off, which is worse than the 0.42 eV of predicting none. AlGaN₂, BN, most compounds and interface energies are unchecked. That comparison came before the search was made to favour stoichiometric faces, and a rerun of most of its cases was still worse than predicting none. The calculated gaps of GaN and AlN are 3.15 and 5.61 eV, against a measured 3.43 (Liu et al., MRS Proceedings) and 6.02 (Physical Review B 82, 075208, 2010). So these values are this method's, and aren't known to be a real contact's.", "properties": {}}, "notes": ["a negative interface energy may mean that the two crystals gain by reacting, or may come from a free chemical potential's being put in the middle of its range. The barrier is that of the arrangements found, and another search could give a different one", "on this polar face the barrier is rough, as the potential's slope in the semiconductor's middle is followed in a straight line to the face", "every interface is clean and at 0 K; the search lets the outer 3 to 4 Å of each crystal mix, which for a reactive metal can take up most or all of the contact, as that may be only 11 Å thick", "the search is short and can miss the lowest arrangement, and the barriers have no image lowering or band bending", "the k-mesh is shifted to leave out the zone's centre, so states at a band's very edge aren't sampled; a negative barrier means that the Fermi level lies in the band, and its size is rough", "VASP supplied the band edges' small steps from the k-mesh to the true extrema, and the spin–orbit shift", "the search could add or remove outer atoms, so the element that meets the contact needn't be the one that usually ends this face"], "caution": "Some of these results are doubtful; see the notes after them.", "electron_barrier_eV": 1.75, "hole_barrier_eV": 3.86, "hse06_band_gap_eV": 5.61, "interface_energy_J_per_m2": -0.07, "values_are": "means over the cells", "cells_without_a_result": 0, "barrier_standard_error_eV": 0.27, "barrier_standard_error_is": "from the 0.27 eV by which such a contact's cells usually scatter", "chemical_potentials_against_the_elements_eV": {"Al": -1.63, "N": -1.63, "Y": -0.35, "C": -0.71}, "cells": [{"contact_face": "(0001)", "contact_strains_percent": [-0.9, -0.9], "area_angstrom2": 33.4, "formula": "C6Al36N40Y18", "electron_barrier_eV": 1.75, "hole_barrier_eV": 3.86, "interface_energy_J_per_m2": -0.07, "rough_electron_barrier_at_the_opposite_face_eV": 2.28, "k_mesh": [6, 6, 1], "largest_force_eV_per_angstrom": 0.148, "relaxation_settled": true, "thickest_mixed_layer_angstrom": 1.4, "contact_atoms": 24, "contact_atoms_over_3.6_angstrom_from_the_semiconductors": 15, "structure_from_the_learned_potential": {"lattice_angstrom": [[6.212, 0.0, 0.0], [3.106, 5.38, 0.0], [-0.006, -1.428, 40.882]], "species": ["Y", "Y", "Y", "N", "N", "N", "Al", "Al", "Al", "Al", "N", "N", "N", "N", "Al", "Al", "Al", "Al", "N", "N", "N", "N", "Al", "Al", "Al", "Al", "N", "N", "N", "N", "Al", "Al", "Al", "Al", "N", "N", "N", "N", "Al", "Al", "Al", "Al", "N", "N", "N", "N", "Al", "Al", "Al", "Al", "N", "N", "N", "N", "Al", "Al", "Al", "Al", "N", "N", "N", "N", "Al", "Al", "Al", "Al", "N", "N", "N", "N", "Al", "Al", "Al", "Al", "N", "N", "N", "N", "Y", "Y", "Y", "N", "Y", "Y", "Y", "C", "C", "C", "Y", "Y", "Y", "Y", "Y", "Y", "C", "C", "C", "Y", "Y", "Y"], "cartesian_positions_angstrom": [[4.202, 0.011, -13.057], [1.016, 1.741, -13.058], [4.108, 3.634, -13.058], [8.177, 3.492, -12.151], [5.149, 1.935, -12.151], [5.315, 5.333, -12.15], [7.848, 2.886, -10.306], [4.789, 2.52, -10.306], [6.0, 5.353, -10.306], [0.001, -0.0, -9.936], [6.212, 3.586, -9.679], [3.263, 3.56, -9.656], [1.497, 1.044, -9.655], [4.559, 0.773, -9.657], [6.212, 3.586, -7.767], [1.557, 0.953, -7.725], [3.154, 3.555, -7.726], [4.609, 0.871, -7.727], [6.213, -0.001, -7.233], [6.173, 5.372, -7.163], [7.78, 2.727, -7.163], [4.685, 2.658, -7.163], [0.001, -0.0, -5.275], [7.768, 2.702, -5.255], [6.201, 5.374, -5.255], [4.67, 2.681, -5.255], [4.658, 0.886, -4.696], [6.212, 3.586, -4.681], [1.545, 0.902, -4.696], [3.116, 3.59, -4.696], [4.659, 0.897, -2.781], [6.212, 3.586, -2.781], [1.553, 0.897, -2.781], [3.106, 3.586, -2.781], [0.0, 0.0, -2.193], [7.765, 2.69, -2.193], [6.212, 5.38, -2.193], [4.659, 2.69, -2.193], [0.0, 0.0, -0.294], [7.765, 2.69, -0.294], [6.212, 5.38, -0.294], [4.659, 2.69, -0.294], [4.659, 0.897, 0.294], [6.212, 3.586, 0.294], [1.553, 0.897, 0.294], [3.106, 3.586, 0.294], [4.659, 0.897, 2.193], [6.212, 3.586, 2.193], [1.553, 0.897, 2.193], [3.106, 3.586, 2.193], [0.0, 0.0, 2.781], [7.765, 2.69, 2.781], [6.212, 5.38, 2.781], [4.659, 2.69, 2.781], [0.001, 0.001, 4.666], [7.767, 2.691, 4.668], [6.212, 5.379, 4.668], [4.658, 2.692, 4.669], [4.66, 0.896, 5.28], [6.212, 3.585, 5.283], [1.552, 0.897, 5.284], [3.105, 3.59, 5.292], [4.664, 0.899, 7.154], [6.213, 3.575, 7.158], [1.547, 0.903, 7.162], [3.102, 3.595, 7.175], [6.214, 5.377, 7.769], [4.657, 2.686, 7.78], [7.764, 2.688, 7.797], [6.211, 0.014, 7.808], [6.21, 5.345, 9.616], [4.628, 2.701, 9.645], [1.58, 2.693, 9.678], [6.22, 0.019, 9.691], [3.111, 3.601, 10.284], [6.2, 3.569, 10.347], [1.578, 0.902, 10.409], [4.646, 0.909, 10.419], [6.093, 2.087, 12.187], [3.128, 0.508, 12.348], [3.16, 3.857, 12.502], [4.154, 2.148, 13.568], [2.155, 2.124, 15.325], [5.192, 3.849, 15.306], [5.155, 0.437, 15.304], [3.138, 3.92, 16.665], [3.138, 0.366, 16.698], [6.219, 2.145, 16.708], [1.057, 0.338, 18.013], [4.164, 2.145, 18.052], [7.28, 3.939, 18.016], [3.098, 3.959, 21.639], [3.098, 0.372, 21.644], [6.203, 2.166, 21.645], [1.024, 0.375, 22.991], [4.13, 2.17, 22.994], [7.237, 3.963, 22.992], [2.062, 2.165, 24.37], [5.168, 3.959, 24.37], [5.167, 0.372, 24.37]]}, "structure_relaxed_in_r2scan": {"lattice_angstrom": [[6.212, 0.0, 0.0], [3.106, 5.38, 0.0], [0.018, -1.416, 40.68]], "species": ["Y", "Y", "Y", "N", "N", "N", "Al", "Al", "Al", "Al", "N", "N", "N", "N", "Al", "Al", "Al", "Al", "N", "N", "N", "N", "Al", "Al", "Al", "Al", "N", "N", "N", "N", "Al", "Al", "Al", "Al", "N", "N", "N", "N", "Al", "Al", "Al", "Al", "N", "N", "N", "N", "Al", "Al", "Al", "Al", "N", "N", "N", "N", "Al", "Al", "Al", "Al", "N", "N", "N", "N", "Al", "Al", "Al", "Al", "N", "N", "N", "N", "Al", "Al", "Al", "Al", "N", "N", "N", "N", "Y", "Y", "Y", "N", "Y", "Y", "Y", "C", "C", "C", "Y", "Y", "Y", "Y", "Y", "Y", "C", "C", "C", "Y", "Y", "Y"], "cartesian_positions_angstrom": [[4.184, 0.003, -13.089], [1.017, 1.756, -13.089], [4.12, 3.622, -13.089], [8.175, 3.508, -12.13], [5.163, 1.925, -12.13], [5.299, 5.325, -12.131], [7.848, 2.888, -10.314], [4.79, 2.518, -10.315], [5.998, 5.352, -10.315], [0.0, -0.001, -10.114], [6.212, 3.586, -9.67], [3.267, 3.572, -9.657], [1.484, 1.042, -9.657], [4.567, 0.763, -9.658], [6.212, 3.586, -7.781], [1.54, 0.946, -7.754], [3.156, 3.573, -7.754], [4.623, 0.859, -7.754], [6.212, -0.0, -7.185], [6.172, 5.376, -7.165], [7.783, 2.726, -7.164], [4.682, 2.656, -7.165], [0.0, -0.0, -5.277], [7.77, 2.702, -5.269], [6.199, 5.378, -5.269], [4.667, 2.679, -5.269], [4.655, 0.887, -4.681], [6.212, 3.586, -4.676], [1.547, 0.904, -4.681], [3.116, 3.588, -4.681], [4.659, 0.897, -2.781], [6.212, 3.586, -2.781], [1.553, 0.897, -2.781], [3.106, 3.586, -2.781], [0.0, 0.0, -2.193], [7.765, 2.69, -2.193], [6.212, 5.38, -2.193], [4.659, 2.69, -2.193], [0.0, 0.0, -0.294], [7.765, 2.69, -0.294], [6.212, 5.38, -0.294], [4.659, 2.69, -0.294], [4.659, 0.897, 0.294], [6.212, 3.586, 0.294], [1.553, 0.897, 0.294], [3.106, 3.586, 0.294], [4.659, 0.897, 2.193], [6.212, 3.586, 2.193], [1.553, 0.897, 2.193], [3.106, 3.586, 2.193], [0.0, 0.0, 2.781], [7.765, 2.69, 2.781], [6.212, 5.38, 2.781], [4.659, 2.69, 2.781], [0.0, -0.001, 4.678], [7.767, 2.69, 4.679], [6.211, 5.379, 4.678], [4.656, 2.691, 4.68], [4.659, 0.896, 5.267], [6.212, 3.585, 5.267], [1.553, 0.897, 5.27], [3.105, 3.589, 5.279], [4.663, 0.897, 7.16], [6.213, 3.575, 7.16], [1.548, 0.901, 7.166], [3.103, 3.593, 7.182], [6.212, 5.374, 7.744], [4.659, 2.685, 7.751], [7.762, 2.688, 7.765], [6.21, 0.012, 7.774], [6.204, 5.345, 9.612], [4.636, 2.692, 9.642], [1.573, 2.69, 9.672], [6.214, 0.021, 9.683], [3.111, 3.601, 10.227], [6.202, 3.567, 10.306], [1.571, 0.899, 10.34], [4.641, 0.907, 10.344], [6.145, 2.111, 12.237], [3.16, 0.535, 12.363], [3.199, 3.815, 12.482], [4.23, 2.123, 13.635], [2.173, 2.122, 15.301], [5.199, 3.855, 15.298], [5.173, 0.43, 15.29], [3.149, 3.922, 16.641], [3.15, 0.345, 16.666], [6.253, 2.135, 16.667], [1.076, 0.336, 17.978], [4.179, 2.138, 18.023], [7.294, 3.931, 17.979], [3.123, 3.977, 21.455], [3.123, 0.39, 21.455], [6.231, 2.184, 21.456], [1.054, 0.39, 22.792], [4.16, 2.183, 22.792], [7.265, 3.976, 22.793], [2.09, 2.185, 24.165], [5.192, 3.979, 24.164], [5.193, 0.389, 24.164]]}}], "notes_on_the_results": {"known_limit": "This design's search didn't favour stoichiometric faces.", "notes": ["in cell 1 the two interfaces together hold much more N than the semiconductor's formula gives, as the search could add and remove atoms; a real contact with less N to draw on could have another barrier", "the chemical potentials given are in the middle of the range that the two crystals allow; the search could add or remove atoms at those, as if from a reservoir, and the interface energy includes what that gained; had the two crystals been their only source, with pure elements left over, the same cells would give about 2.0 J/m², or less if those elements reacted in turn"]}, "run_times": ["structure search with the learned potential PET-MAD (100 atoms): 340 s on 16 vCPUs (Intel Xeon).", "r²SCAN relaxation in our DFT code (100 atoms): 1,203 s on 16 vCPUs (AMD EPYC).", "r²SCAN single point in our DFT code (100 atoms): 248 s on 16 vCPUs (AMD EPYC)."]}